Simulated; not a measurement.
{"formula": "PuHCl6", "space_group": "C2/c", "property": "refractive index and optical absorption", "method": {"name": "r²SCAN+rVV10 by independent particles, moved to HSE06's gap, without excitons, local fields, phonons or spin–orbit coupling", "program": "dft", "known_error": "We have no test on magnets, and in our tests on 54 other crystals with direct gaps over 1.2 eV, it missed the refractive index measured below the gap by 3% on average."}, "notes": ["Spin–orbit coupling, which is left out, splits a partly filled f shell, and may change the gap and this spectrum markedly.", "The onsets share the error of HSE06's gap. We have no test on such magnets, and in our tests on four magnetic dioxides of actinides HSE06 missed the measured gap by 0.3 eV on average.", "The remaining notes are on the crystal's structure and ground state.", "A partly filled 5f shell has several states in r²SCAN, and a calculation can end in one that is up to 0.1 eV per atom above the lowest, with another gap and another ranking of the magnetic orders.", "r²SCAN puts the filled 5f levels of plutonium too high and the empty ones too low, so the real gap may be much wider than r²SCAN's, as it was by 1.5 to 2 eV in our tests of three dioxides.", "r²SCAN+rVV10 can choose the wrong magnetic order, or give one to a crystal that really has none."], "caution": "Some of these results are doubtful; see the notes after them.", "structure": {"cell": {"a": 10.114, "b": 8.893, "c": 10.029, "beta": 95.36}, "sites": [["Pu", "4c", 0.25, 0.25, 0], ["H", "4e", 0, 0.7075, 0.25], ["Cl", "8f", 0.0361, 0.3233, 0.08], ["Cl", "8f", 0.1533, 0.2939, 0.7478], ["Cl", "8f", 0.1761, 0.0129, 0.4888]], "relaxed_in": "r²SCAN+rVV10", "starting_structure": "a calculated one from the Alexandria database"}, "values": {"refractive_index_at_long_wavelengths": 1.95, "electronic_permittivity": 3.8, "refractive_index_at_589_nm": 2.17, "refractive_index_at_589_nm_by_polarisation": {"at 17° from c": 1.93, "along b": 2.26, "at 12° from a": 2.31}, "birefringence_at_long_wavelengths": 0.256, "birefringence_at_589_nm": 0.376, "abbe_number": null, "onset_of_direct_absorption_at_1_per_μm_eV": 2.29, "onset_above_band_gap_eV": 0.23, "onset_of_direct_absorption_at_10_per_μm_eV": 2.52, "direct_absorption_at_589_nm_per_μm": 0.34, "efficiency_of_an_ideal_solar_cell_0.5_μm_thick_by_direct_absorption_percent": 17.0}, "ground_state": {"method": "r²SCAN+rVV10", "program": "dft", "energy_above_hull_meV_per_atom": 112, "magnetic_order": "ferromagnetic", "kind_of_order_is_decided_in_this_method": false}, "notes_on_the_results": {"notes": ["Every transition is moved up by 0.95 eV, which makes the least direct gap 2.07 eV, as in HSE06. That is also its band gap, to within 0.02 eV.", "The transition across r²SCAN+rVV10's least direct gap, at Γ, is forbidden or nearly so: its Kane energy 2|p|²/m is under 0.01 eV. The first transition at that point whose mean Kane energy is 1 eV or more lies 3.00 eV higher.", "Some polarisation reaches 1 per μm at 2.11 eV, and at 2.30 eV all of them do, a spread of 0.19 eV. The first polarisation lies at 39° from a and the last along b, 90° apart. In between, the strongest absorption falls back to 0.82 per μm, at 2.26 eV.", "Up to 9 eV, the mean ε₂, smoothed by 0.1 eV, has 5 peaks, of which the lowest in energy and the most prominent are 1.8 at 2.7 eV, 4.5 at 5.1 eV, 2.8 at 6.4 eV and 2.4 at 8.4 eV.", "Light of 589 nm lies above the direct gap, so the index there is the real part of a complex one, which we haven't tested and which can change fast with the wavelength. The mean index rises by 0.1743 from 656 to 486 nm, for an Abbe number of 6.7, which doesn't count, since the crystal absorbs at or near those wavelengths.", "Sunlight (AM1.5G) offers 13.2 mA/cm² above the band gap of 2.06 eV, of which a film 500 nm thick on a mirror, with no reflection at its front, absorbs 10.5. With only the radiative loss of a perfect absorber with that gap, a film's efficiency would be 17.0%.", "In a magnet one shift for all transitions is crude, and those within an ion's own shell, which colour many such crystals, are missing. Local fields would lower the index and the absorption most for light polarised perpendicular to its chains. With Pu, spin–orbit coupling could lower the edge by anything from almost nothing to about 1.2 eV, and no value from this spectrum is corrected for that. If p, d or f levels of Pu form a band edge, spin–orbit coupling mixes them, which can brighten a weak or forbidden transition, though not one that parity forbids, and can shrink the spread between polarisations. r²SCAN+rVV10 misplaces the f levels of Pu, so the transitions from or to them are unreliable.", "The remaining notes are on the crystal's structure and ground state.", "The crystal's relaxation moved far from the starting structure.", "The ground state's moments on plutonium are the spins alone, without the orbital moments that spin–orbit coupling brings. The real moments on plutonium, and their order, may be quite different, or they may vanish.", "The magnetic order is undecided, since the lowest states are too close to rank with confidence."]}, "run_times": {"this_property": ["HSE06 single point with band energies (16 atoms, 16 k-points, bands at 3 k-points, spin-polarised): 12 min on 16 vCPUs (Intel Xeon).", "PBEsol+U single point, 2 runs (16 atoms, 9 k-points, spin-polarised): 19 to 26 s each on 4 vCPUs (Intel Xeon).", "PBEsol+U search for the lowest filling of the orbitals (16 atoms, 9 k-points, spin-polarised, light settings): 61 s on 4 vCPUs (Intel Xeon).", "HSE06 single point, with its SCF unconverged, 2 runs (16 atoms, 16 k-points, spin-polarised): 87 s to 2.4 min each on 16 vCPUs (Intel Xeon).", "r²SCAN+rVV10 single point with independent-particle optics, 2 runs (16 atoms, 96 k-points, spin-polarised): 2.5 min (1 k-point for the optics, 49 empty bands) and 9.7 min (104 empty bands, k·p interpolation between the k-points) on 16 vCPUs (Intel Xeon).", "Together these used 7.5 vCPU-hours."]}}